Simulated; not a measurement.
{"formula": "CaCuGaGe2", "space_group": "I-4m2", "property": "plasma frequency and Fermi velocity", "method": {"name": "r²SCAN", "program": "The DFT code and BoltzTraP2 26.3.1", "known_error": "In our tests on 28 metals, its plasma frequencies missed the measured ones by 13% in the median and were mostly too high, most of all in the magnets Fe and FeSn, at 1.7 and 2.6 times the measured."}, "notes": ["BoltzTraP2 interpolated the bands from 3738 irreducible k-points. The sums over the Fermi surface are at 300 K, without spin–orbit coupling. The plasma frequency is Drude's, unscreened. All electrons are taken to have one mean free path λ, which isn't calculated. Correlations that make electrons heavier are left out."], "structure": {"cell": {"a": 4.252, "c": 10.348}, "sites": [["Ca", "2a", 0, 0, 0], ["Cu", "2c", 0, 0.5, 0.25], ["Ga", "2d", 0, 0.5, 0.75], ["Ge", "4e", 0, 0, 0.3812]], "relaxed_in": "r²SCAN", "starting_structure": "a calculated one from the Alexandria database"}, "values": {"plasma_frequency_eV": 3.48, "rms_fermi_velocity_1e5_m_per_s": 6.01, "resistivity_times_mean_free_path_1e-16_ohm_m2": 26.8, "lowest_plasma_frequency_eV": 3.05, "highest_plasma_frequency_eV": 3.67, "resistivity_times_mean_free_path_along_best_axis_1e-16_ohm_m2": 24.5, "resistivity_times_mean_free_path_along_worst_axis_1e-16_ohm_m2": 33.2}, "ground_state": {"method": "r²SCAN", "program": "dft", "energy_above_hull_meV_per_atom": 86, "magnetic_order": "none"}, "notes_on_the_results": {"notes": ["The plasma frequency is 3.67 eV in the ab plane and 3.05 along c, with a root mean square of 3.48. On their own k-mesh, these sums have 0.24 states per eV and atom at the Fermi level.", "The resistivity times λ is 24.5 × 10⁻¹⁶ Ω m² in the ab plane and 33.2 along c, with a harmonic mean of 26.8."]}, "run_times": {"this_property": ["r²SCAN single point with band energies, 6 runs (5 atoms, 512 k-points): from 18 s (bands at 89 k-points) to 30 s (bands at 320 k-points) on 4 vCPUs (AMD EPYC), summing to 2.6 min.", "r²SCAN single point with band energies, 4 runs (5 atoms, 512 k-points): from 11 s (bands at 525 k-points) to 24 s (bands at 1,869 k-points) on 16 vCPUs (AMD EPYC), summing to 67 s.", "BoltzTraP2, band interpolation and Boltzmann transport, 4 runs (5 atoms, 4 bands): from 9 s (210 irreducible k-points) to 25 s (1,391 irreducible k-points) on 4 vCPUs (AMD EPYC), summing to 53 s.", "BoltzTraP2, band interpolation and Boltzmann transport (5 atoms, 4 bands, 3,738 irreducible k-points): 61 s on 32 vCPUs (Intel Xeon).", "Together these used 64 vCPU-minutes."]}}